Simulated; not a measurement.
{"property": "formation energy and charge levels of a defect in a 2D semiconductor or insulator", "host": "monolayer WS₂ (2H)", "formula": "WS2", "defect": "Y on a site of W beside an adatom of H", "symbol": "Y_W–H_ad", "series": ["Atoms on a site of W, beside an adatom of H, in monolayer WS₂, with what is put in changing", "Monolayers with Y on the site of a cation beside H as an adatom, with the host changing"], "method": "Plane-wave PAW DFT in our DFT code, on a free-standing monolayer that repeats only in its plane, with no symmetry and no vibrations. r²SCAN+rVV10 made 107 rough relaxations in a cell of 48 sites at one k-point, from different sites, remade bonds, random moves and net spins, and from the lowest neutral shapes among 120 relaxations in the learned potential PET-MAD and in another. r²SCAN+rVV10 relaxed the lowest few at each charge in the main cell of 108 sites at Γ, and HSE06, which has no dispersion here, relaxed the lowest few of those, and each charge's shape at the next. r²SCAN+rVV10 also tried HSE06's lowest. rev-vdW-DF2 relaxed only r²SCAN+rVV10's lowest, or failing that HSE06's. Each of these three functionals has its own lattice, which is held. Forces were brought under 0.025 eV/Å. The charges from −2 to +2 were tried. The screened hybrid is a single point on HSE06's structure. It is r²SCAN with a share of exact exchange that follows the sheet's calculated screening, from 7% at short range to 100% at long range. Spin–orbit coupling is only in the values that name it, which are single points with any moment along the normal. Each listed charge's lowest state in the main cell was tested by our DFT code's search for lower electronic states. A charged cell is corrected to a lone defect by our own form of the dielectric-slab correction (after Komsa and others, Phys. Rev. X 4, 031044), with r²SCAN+rVV10's static polarisabilities and the far atoms' potentials.", "lab_check_and_known_error": "This kind missed its lab check for levels, sites and ionisation energies, and passed it for the type of doping. The levels were measured by tunnelling in Mo and W dichalcogenides on substrates, while these sheets are free, and are themselves uncertain by 0.1 to 0.35 eV. With spin–orbit shifts added, HSE06's one-electron levels missed 21 measured depths by 0.30 eV on average (14% of the gap, against a mark of 10%), mostly by being shallower, and ordered 87% of clearly different pairs rightly. Its charge transition levels missed 12 by 0.29 eV (15%), the screened hybrid's by 0.27 (14%), and both ordered only 55% rightly. HSE06 had the measured type of doping in 24 of 26 cases, and the site, shape or spin in 10 of 14, some of them measured on thicker crystals, and two hosts' ionisation energies missed by 3% on average. Before doubtful measurements were set aside those were 25 of 29, 10 of 15 and, for three hosts, 6%. No formation energy was checked against a measurement. In r²SCAN+rVV10, and mostly in Mo and W dichalcogenides, a cell about twice as large moved formation energies and levels by 0.02 eV on average (under 1% of the mean energy or gap), though a shallow carrier's can move by 0.2. In that functional VASP repeated 49 formation energies to 0.02 eV on average (0.7% of their mean size), and 99 levels to under 0.01 eV (0.3% of the gap). In 59 cases from across this kind, a search with three times the starts found an HSE06 state that was over 0.1 eV lower (4% of a typical gap) at 10 of 195 charges, by up to 0.85 eV, though at none in a Mo or W dichalcogenide.", "definitions": "A defect counts as named while its guests stay near their sites and no other atom leaves its own by most of a bond. Other defects of the same atoms, such as swaps, weren't searched in full. Charge transition levels are thermodynamic, between the lowest shapes and spins found at each charge, and include the weakly screened energy of charging a sheet in vacuum. Of the band gaps, only the screened hybrid's and G₀W₀'s have that energy too, so a level just beyond another method's edge (a negative depth) can be inside a free sheet's gap. The screened hybrid's depths can be a few tenths of an eV too large, as its gap is mostly wider than G₀W₀'s and lacks spin–orbit coupling. A substrate or a dielectric would narrow the gap, and make donors and acceptors shallower. A carrier spreads over the cell if its mean weight on the outer half of the atoms is over 60% of that on all. A charge that is only such a carrier isn't counted, and a method that doesn't hold a charge has no value for its levels. A defect that is positive at mid-gap acts as a donor, and one that is negative as an acceptor, while a neutral one may still be a deep trap. There two charges are given where a level lies within 0.1 eV, and a neutral defect's spread carrier counts as given up. The screening length is 2π times the in-plane polarisability. One-electron levels are Kohn–Sham eigenvalues above that method's valence band, aligned by the far atoms with no charge correction. They're among the ten bands on either side of the last filled one, less those that spread over the cell. Without spin or spin–orbit coupling each holds two electrons. HSE06's solid reservoirs have r²SCAN+rVV10's cells, which are scaled to its own minimum unless they hold layers, chains or molecules. In a limit that is rich in one of the host's elements, the monolayer sets the other's, and no further compound is considered. A method in which the monolayer is unstable against its elements has no such limits. Heights count from the bent sheet, and nearest atoms are in Å from the defect's middle, with z along the normal. Moments are Hirshfeld's. A small v is a vacancy.", "notes": ["In HSE06 and r²SCAN+rVV10 neutral Y_W–H_ad is metastable, since the same atoms are lower as another defect, which is described at the end. No barrier between them was calculated, and no other neutral value is of that form.", "Y_W–H_ad(+1) has another spin within 0.05 eV in HSE06, so its spin is undecided.", "Y_W–H_ad(0) has another spin within 0.05 eV in HSE06, so its spin is undecided.", "Y_W–H_ad(0) has opposed moments in HSE06, which favours them, so it may be a broken-symmetry stand-in for the true spin state. Its largest moment is 0.3 μB there, and 0.1 in r²SCAN+rVV10.", "In r²SCAN+rVV10 the level to the charge +2 lies well inside the valence band, and isn't listed.", "In HSE06 the charge +1 is stable over less than 0.15 eV, which is within the method's error."], "host_values": {"lattice_constants_Å": {"HSE06": [3.159], "r²SCAN+rVV10": [3.17], "rev-vdW-DF2": [3.173]}, "bonds_in_HSE06_Å": {"W–S": [2.4]}, "band_gap_eV": {"HSE06": 2.36, "screened hybrid": 2.93, "r²SCAN+rVV10": 1.97, "rev-vdW-DF2": 1.86, "r²SCAN+rVV10 with spin–orbit coupling": 1.71, "G₀W₀ from r²SCAN, on HSE06's structure": 2.7}, "valence_band_from_the_vacuum_eV": {"HSE06": -6.11, "screened hybrid": -6.43, "r²SCAN+rVV10": -5.95, "rev-vdW-DF2": -5.93, "r²SCAN+rVV10 with spin–orbit coupling": -5.72}, "static_screening_length_in_r²SCAN+rVV10_Å": 37.7, "formation_energy_eV_per_formula_unit": {"HSE06": -2.74, "r²SCAN+rVV10": -2.55, "rev-vdW-DF2": -2.49}}, "formation_energy_when_neutral_eV": {"caution": "Some of these results are doubtful; see the notes after them.", "from hcp Y, H₂ gas and bcc W": {"HSE06": 1.37, "r²SCAN+rVV10": 0.96, "rev-vdW-DF2": 1.14}, "on the two limits": "They are lower bounds, since a guest's own compounds with the host's elements may form first, which can raise them by several eV.", "W-rich, with Y from hcp Y and H from H₂ gas": {"HSE06": 1.37, "r²SCAN+rVV10": 0.96, "rev-vdW-DF2": 1.14}, "S-rich, with Y from hcp Y and H from H₂ gas": {"HSE06": -1.38, "r²SCAN+rVV10": -1.59, "rev-vdW-DF2": -1.35}, "notes_on_the_results": {"caution": ["At the charge 0 the same atoms were 0.4 eV lower as another defect, in HSE06, which isn't counted."]}}, "energy_to_part_it_into_its_two_neutral_defects_eV": {"HSE06": 1.69, "r²SCAN+rVV10": 1.59, "rev-vdW-DF2": 1.59}, "charge_with_the_Fermi_level_at_mid_gap": {"HSE06": "-1", "screened hybrid": "-1", "r²SCAN+rVV10": "-1", "rev-vdW-DF2": "-1"}, "charges_stable_within_the_gap": {"HSE06": [1, 0, -1, -2], "screened hybrid": [1, 0, -1, -2]}, "charge_transition_levels": [{"transition": "(+1/0)", "caution": "Some of these results are doubtful; see the notes after them.", "from_the_vacuum_eV": {"HSE06": -6.07, "screened hybrid": -6.08, "r²SCAN+rVV10": -6.06, "rev-vdW-DF2": -6.12, "r²SCAN+rVV10 with spin–orbit coupling": -5.94}, "above_the_valence_band_eV": {"HSE06": 0.04, "screened hybrid": 0.35, "r²SCAN+rVV10": -0.11, "rev-vdW-DF2": -0.19, "r²SCAN+rVV10 with spin–orbit coupling": -0.22}, "below_the_conduction_band_eV": {"HSE06": 2.32, "screened hybrid": 2.58, "r²SCAN+rVV10": 2.08, "rev-vdW-DF2": 2.05, "r²SCAN+rVV10 with spin–orbit coupling": 1.93}, "notes_on_the_results": {"caution": ["At the charge +1 the same atoms were 0.4 eV lower as another defect, in r²SCAN+rVV10's rough search, which isn't counted. At the charge 0 the same atoms were 0.4 eV lower as another defect, in HSE06, which isn't counted."]}}, {"transition": "(0/-1)", "caution": "Some of these results are doubtful; see the notes after them.", "from_the_vacuum_eV": {"HSE06": -5.13, "screened hybrid": -5.14, "r²SCAN+rVV10": -5.09, "rev-vdW-DF2": -5.12, "r²SCAN+rVV10 with spin–orbit coupling": -5.07}, "above_the_valence_band_eV": {"HSE06": 0.99, "screened hybrid": 1.29, "r²SCAN+rVV10": 0.86, "rev-vdW-DF2": 0.81, "r²SCAN+rVV10 with spin–orbit coupling": 0.66}, "below_the_conduction_band_eV": {"HSE06": 1.38, "screened hybrid": 1.64, "r²SCAN+rVV10": 1.11, "rev-vdW-DF2": 1.05, "r²SCAN+rVV10 with spin–orbit coupling": 1.06}, "notes_on_the_results": {"caution": ["At the charge 0 the same atoms were 0.4 eV lower as another defect, in HSE06, which isn't counted. At the charge -1 the same atoms were 0.4 eV lower as another defect, in r²SCAN+rVV10's rough search, which isn't counted."]}}, {"transition": "(-1/-2)", "caution": "Some of these results are doubtful; see the notes after them.", "from_the_vacuum_eV": {"HSE06": -4.04, "screened hybrid": -4.05, "r²SCAN+rVV10": -4.02, "rev-vdW-DF2": -4.13, "r²SCAN+rVV10 with spin–orbit coupling": -4.0}, "above_the_valence_band_eV": {"HSE06": 2.07, "screened hybrid": 2.38, "r²SCAN+rVV10": 1.93, "rev-vdW-DF2": 1.8, "r²SCAN+rVV10 with spin–orbit coupling": 1.72}, "below_the_conduction_band_eV": {"HSE06": 0.29, "screened hybrid": 0.55, "r²SCAN+rVV10": 0.04, "rev-vdW-DF2": 0.06, "r²SCAN+rVV10 with spin–orbit coupling": -0.01}, "notes_on_the_results": {"caution": ["At the charge -1 the same atoms were 0.4 eV lower as another defect, in r²SCAN+rVV10's rough search, which isn't counted. At the charge -2 the same atoms were 0.3 eV lower as another defect, in r²SCAN+rVV10's rough search, which isn't counted."]}}], "agreement_of_the_methods": "HSE06, r²SCAN+rVV10 and rev-vdW-DF2 agree on the sign of the formation energy from the elements, and span 0.41 eV, or 30% of the largest. HSE06, screened hybrid, r²SCAN+rVV10 and rev-vdW-DF2 agree on its charge at mid-gap. From the vacuum, the 4 functionals' (+1/0) levels span 0.06 eV, or 3% of HSE06's gap. From the vacuum, the 4 functionals' (0/-1) levels span 0.05 eV, or 2% of HSE06's gap. From the vacuum, the 4 functionals' (-1/-2) levels span 0.11 eV, or 5% of HSE06's gap.", "states": [{"charge": 1, "method": "HSE06", "net_spin_μB": 1, "structure": "One Y lies 0.06 Å sideways from a site of W, with 6 S at 2.58 (×3), 2.60 (×2) and 2.63 Å and 6 W at 3.24 (×2), 3.29 (×2) and 3.37 (×2) Å. One H lies 1.23 Å beyond the sheet's outer plane of atoms, leaning from its nearest atom, with 1 S at 1.35 Å. The Y and the H are 3.86 Å apart.", "largest_moments_μB": ["W 0.34", "W -0.30", "W 0.30", "W 0.26", "W 0.23", "W -0.22", "Y 0.09"], "Bader_charges_e": ["Y +1.78", "H +0.10"], "one_electron_levels_in_the_gap_eV": {"HSE06": ["0.71: up, empty, 53% on W, 39% on S, 8% on Y", "2.07: up, empty, 69% on W, 30% on S", "0.64: down, empty, 61% on W, 32% on S, 6% on Y", "0.92: down, empty, 51% on W, 39% on S, 9% on Y", "2.24: down, empty, 71% on W, 27% on S"], "r²SCAN+rVV10 with spin–orbit coupling": ["0.17: empty", "0.28 (×2): empty", "1.60: empty"]}, "charge_correction_eV": 0.81, "nearest_atoms": ["Y 1.14 0.65 -0.04", "H -1.14 -0.65 2.79", "S -0.67 -0.38 1.56", "S -0.70 -0.39 -1.53", "S 2.89 -0.41 -1.62", "S 1.08 2.70 -1.61", "S 1.08 2.68 1.58", "S 2.87 -0.40 1.58", "S -2.15 -3.09 1.59", "S -3.76 -0.30 1.58", "W 2.67 3.50 -0.01", "W 4.38 0.58 -0.01", "W -0.60 -2.23 0.00", "W -2.23 0.62 0.00", "W -0.52 3.49 -0.01", "W 2.78 -2.19 -0.01", "S 1.10 -3.02 1.53", "S -2.08 2.48 1.54"], "next_states_found": [{"higher_by_eV": {"HSE06": 0.02}, "net_spin_μB": 3, "structure": "One Y lies 0.06 Å sideways from a site of W, with 6 S at 2.60 (×5) and 2.62 Å and 6 W at 3.24 (×2), 3.29 (×2) and 3.37 (×2) Å. One H lies 1.23 Å beyond the sheet's outer plane of atoms, leaning from its nearest atom, with 1 S at 1.35 Å. The Y and the H are 3.86 Å apart."}, {"higher_by_eV": {"HSE06": 0.13}, "net_spin_μB": 1, "structure": "One Y lies 0.12 Å along the normal from a site of W, with 1 H at 2.30 Å, 6 S at 2.54, 2.58 (×2), 2.63 (×2) and 2.85 Å and 6 W at 3.28 Å. One H lies 2.03 Å along the normal and 0.83 Å sideways from a site of W, with 1 S at 1.37 Å and 1 Y at 2.30 Å. The Y and the H are 2.29 Å apart."}]}, {"charge": 0, "method": "HSE06", "net_spin_μB": 0, "structure": "One Y lies 0.05 Å along the normal from a site of W, with 6 S at 2.57 (×2), 2.59 (×2) and 2.62 (×2) Å and 6 W at 3.24 (×2), 3.26, 3.29 (×2) and 3.34 Å. One H lies 1.19 Å beyond the sheet's outer plane of atoms, leaning from its nearest atom, with 1 S at 1.35 Å. The Y and the H are 3.89 Å apart.", "largest_moments_μB": ["W -0.30", "W 0.26", "W 0.20", "W -0.20", "S 0.06"], "Bader_charges_e": ["Y +1.76", "H +0.08"], "one_electron_levels_in_the_gap_eV": {"HSE06": ["0.18: up, filled, 62% on W, 32% on S, 5% on Y", "0.96: up, empty, 53% on W, 38% on S, 9% on Y", "0.24: down, filled, 61% on W, 34% on S, 6% on Y", "0.82: down, empty, 50% on W, 41% on S, 8% on Y"], "r²SCAN+rVV10 with spin–orbit coupling": ["0.10: filled", "0.28: empty", "0.33: empty"]}, "nearest_atoms": ["Y 1.17 0.66 -0.06", "H -1.17 -0.66 2.75", "S -0.61 -0.36 1.57", "S 2.93 -0.37 -1.62", "S -0.65 -0.36 -1.55", "S 1.13 2.71 1.56", "S 2.90 -0.36 1.58", "S 1.13 2.73 -1.62", "S -3.70 -0.28 1.58", "S -2.08 -3.06 1.57", "W -2.17 0.63 -0.01", "W -0.50 -2.19 0.01", "W 2.77 -2.16 -0.01", "W 4.41 0.59 -0.01", "W 2.72 3.53 -0.02", "W -0.47 3.52 -0.02", "S -2.03 2.50 1.53", "S 1.15 -3.02 1.55"], "next_states_found": [{"higher_by_eV": {"HSE06": 0.04}, "net_spin_μB": 2, "structure": "One Y lies on a site of W, with 6 S at 2.57, 2.59 (×3) and 2.61 (×2) Å and 6 W at 3.24 (×2), 3.26, 3.30 (×2) and 3.35 Å. One H lies 1.20 Å beyond the sheet's outer plane of atoms, leaning from its nearest atom, with 1 S at 1.35 Å. The Y and the H are 3.88 Å apart."}, {"higher_by_eV": {"HSE06": 0.11}, "net_spin_μB": 0, "structure": "One Y lies 0.10 Å along the normal and 0.07 Å sideways from a site of W, with 1 H at 2.30 Å, 6 S at 2.51, 2.59 (×2), 2.64 (×2) and 2.78 Å and 6 W at 3.20 (×2), 3.26 (×2) and 3.34 (×2) Å. One H lies 2.07 Å along the normal and 0.82 Å sideways from a site of W, with 1 S at 1.37 Å and 1 Y at 2.30 Å. The Y and the H are 2.29 Å apart."}]}, {"charge": -1, "method": "HSE06", "net_spin_μB": 1, "structure": "One Y lies 0.05 Å along the normal from a site of W, with 6 S at 2.58 (×3) and 2.60 (×3) Å and 6 W at 3.25 (×4) and 3.28 (×2) Å. One H lies 1.16 Å beyond the sheet's outer plane of atoms, leaning from its nearest atom, with 1 S at 1.35 Å. The Y and the H are 3.90 Å apart.", "largest_moments_μB": ["W 0.27", "W 0.27", "Y 0.10", "W 0.05", "W 0.05"], "Bader_charges_e": ["Y +1.74", "H +0.06"], "one_electron_levels_in_the_gap_eV": {"HSE06": ["0.20: up, filled, 64% on W, 32% on S", "0.27: up, filled, 64% on W, 31% on S, 5% on Y", "0.44: up, filled, 46% on W, 44% on S, 9% on Y", "0.34 (×2): down, filled, 60% on W, 34% on S, 6% on Y", "1.16: down, empty, 52% on W, 40% on S, 9% on Y"], "r²SCAN+rVV10 with spin–orbit coupling": ["0.05: filled", "0.20: filled", "0.27 (×2): filled", "0.59: empty"]}, "charge_correction_eV": 0.75, "nearest_atoms": ["Y 1.19 0.69 -0.05", "H -1.19 -0.69 2.72", "S -0.55 -0.31 1.60", "S -0.59 -0.33 -1.59", "S 1.19 2.72 1.59", "S 2.94 -0.33 1.58", "S 2.96 -0.34 -1.63", "S 1.18 2.74 -1.63", "S -2.03 -3.02 1.57", "S -3.63 -0.24 1.58", "W -0.46 -2.14 0.01", "W -2.09 0.68 0.01", "W -0.44 3.50 0.00", "W 2.81 -2.12 0.00", "W 4.45 0.62 -0.02", "W 2.76 3.55 -0.01", "S 1.20 -2.98 1.55", "S -1.99 2.53 1.55"], "next_states_found": [{"higher_by_eV": {"HSE06": 0.03}, "net_spin_μB": 1, "structure": "One Y lies 0.09 Å along the normal from a site of W, with 1 H at 2.23 Å, 6 S at 2.54, 2.59 (×2), 2.62 (×2) and 2.77 Å and 6 W at 3.22 (×2), 3.25 (×2) and 3.29 (×2) Å. One H lies 2.01 Å along the normal and 0.76 Å sideways from a site of W, with 1 S at 1.39 Å and 1 Y at 2.23 Å. The Y and the H are 2.22 Å apart."}]}, {"charge": -2, "method": "HSE06", "net_spin_μB": 0, "structure": "One Y lies 0.09 Å along the normal from a site of W, with 1 H at 2.18 Å, 6 S at 2.58 (×3), 2.61 (×2) and 2.76 Å and 6 W at 3.24 (×4) and 3.25 (×2) Å. One H lies 1.97 Å along the normal and 0.70 Å sideways from a site of W, with 1 S at 1.41 Å and 1 Y at 2.18 Å. The Y and the H are 2.18 Å apart.", "Bader_charges_e": ["Y +1.71", "H +0.03"], "one_electron_levels_in_the_gap_eV": {"HSE06": ["0.36: filled, 59% on W, 35% on S, 5% on Y", "0.47: filled, 61% on W, 33% on S, 6% on Y", "0.66: filled, 50% on W, 40% on S, 7% on Y"], "r²SCAN+rVV10 with spin–orbit coupling": ["0.14 (×2): filled", "0.33 (×2): filled", "0.49 (×2): filled"]}, "charge_correction_eV": 3.17, "nearest_atoms": ["Y 0.31 0.18 -0.10", "H -0.31 -0.18 1.96", "S -1.50 -0.87 1.70", "S 2.03 -0.83 1.59", "S 0.30 2.17 1.59", "S -1.48 -0.85 -1.63", "S 0.29 2.22 -1.67", "S 2.07 -0.86 -1.67", "W 3.53 0.15 -0.02", "W 1.90 2.99 -0.02", "W 1.93 -2.63 -0.01", "W -1.31 2.99 -0.01", "W -2.94 0.17 0.01", "W -1.32 -2.63 0.01", "S -2.86 2.02 1.55", "S 0.32 -3.49 1.54"], "next_states_found": [{"higher_by_eV": {"HSE06": 0.01}, "net_spin_μB": 0, "structure": "One Y lies on a site of W, with 6 S at 2.59 (×5) and 2.60 Å and 6 W at 3.21 (×2), 3.25 (×2) and 3.30 (×2) Å. One H lies 1.14 Å beyond the sheet's outer plane of atoms, leaning from its nearest atom, with 1 S at 1.35 Å. The Y and the H are 3.90 Å apart."}]}], "lowest_neutral_shapes_of_the_search": [{"method": "r²SCAN+rVV10, roughly, in the small cell", "above_the_lowest_eV": 0.0, "net_spin_μB": 0, "structure": "One Y lies on a site of W, with 6 S at 2.58 (×3), 2.59 (×2) and 2.62 Å and 6 W at 3.23 (×2), 3.26 (×2) and 3.33 (×2) Å. One H lies 1.21 Å beyond the sheet's outer plane of atoms, leaning from its nearest atom, with 1 S at 1.35 Å. The Y and the H are 3.89 Å apart."}, {"method": "r²SCAN+rVV10, roughly, in the small cell", "above_the_lowest_eV": 0.02, "net_spin_μB": 0, "structure": "One Y lies 0.09 Å along the normal and 0.08 Å sideways from a site of W, with 1 H at 2.29 Å, 6 S at 2.52, 2.58, 2.60, 2.62, 2.64 and 2.78 Å and 6 W at 3.18, 3.20, 3.24, 3.26 and 3.33 (×2) Å. One H lies 2.07 Å along the normal and 0.81 Å sideways from a site of W, with 1 S at 1.37 Å and 1 Y at 2.29 Å. The Y and the H are 2.29 Å apart."}, {"method": "r²SCAN+rVV10, roughly, in the small cell", "above_the_lowest_eV": 0.71, "net_spin_μB": 0, "structure": "One Y lies on a site of W, with 6 S at 2.58 (×2) and 2.60 (×4) Å and 6 W at 3.24 (×2), 3.25 (×2) and 3.27 (×2) Å. One H lies 0.27 Å beyond the sheet's outer plane of atoms, with 1 S at 1.47 Å and 1 W at 1.92 Å. The Y and the H are 3.64 Å apart."}], "the_same_neutral_atoms_as_another_defect": {"lower_by_eV": {"HSE06": 0.41, "r²SCAN+rVV10": 0.44}, "method": "HSE06", "net_spin_μB": 0, "structure": "One Y lies on a site of W, with 1 H at 2.03 Å, 6 S at 2.60 (×2) and 2.62 (×4) Å and 6 W at 3.26 (×4) and 3.29 (×2) Å. One H lies in the sheet's middle plane, in a hollow, with 2 W at 1.83 Å and 1 Y at 2.03 Å. The Y and the H are 2.03 Å apart."}, "run_times": ["r²SCAN+rVV10 single point in our DFT code (48 atoms): 13 s on 4 vCPUs (AMD EPYC).", "r²SCAN+rVV10 rough relaxations of the search, up to eight in turn, in our DFT code, 16 runs (49 atoms): 107 to 2,439 s each on 4 vCPUs (AMD EPYC, Intel Xeon).", "relaxations with a learned potential, and not DFT (49 atoms): 13 s on one shared H100.", "relaxations with the learned potential PET-MAD, and not DFT (49 atoms): 138 s on 16 vCPUs (AMD EPYC).", "r²SCAN+rVV10 single point in our DFT code, 6 runs (108 to 109 atoms): 25 to 262 s each on 16 vCPUs (AMD EPYC, AMD EPYC 9755, Intel Xeon).", "r²SCAN+rVV10 relaxation in our DFT code, 14 runs (109 atoms): 57 to 675 s each on 16 vCPUs (AMD EPYC, Intel Xeon).", "HSE06 single point in our DFT code (108 atoms): 15 s on one H200.", "HSE06 relaxation in our DFT code, 13 runs (109 atoms): 13 to 27 s each on one H100.", "r²SCAN+rVV10 search for a lower electronic state in our DFT code, 7 runs (109 atoms): 265 to 1,216 s each on 16 vCPUs (AMD EPYC, AMD EPYC 9755, Intel Xeon).", "HSE06 search for a lower electronic state in our DFT code, 7 runs (109 atoms): 39 to 76 s each on one H100.", "screened hybrid single point in our DFT code (108 atoms): 26 s on one H100.", "screened hybrid single point with a search for a lower electronic state in our DFT code, 4 runs (109 atoms): 43 to 128 s each on one H100.", "rev-vdW-DF2 single point in our DFT code (108 atoms): 22 s on 16 vCPUs (AMD EPYC).", "rev-vdW-DF2 relaxation with a search for a lower electronic state in our DFT code, 4 runs (109 atoms): 170 to 434 s each on 16 vCPUs (AMD EPYC, AMD EPYC 9755, Intel Xeon).", "r²SCAN+rVV10 spin–orbit single point in our DFT code (108 atoms): 12 s on one H200.", "r²SCAN+rVV10 spin–orbit single point with a search for a lower electronic state in our DFT code, 4 runs (109 atoms): 17 to 55 s each on one H100."]}